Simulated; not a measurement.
{"formula": "K2AgIrBr6", "space_group": "R-3", "property": "Mössbauer parameters", "of": {"nucleus": "193Ir"}, "method": {"name": "r²SCAN+rVV10", "program": "dft", "known_error": "These runs use's own PAW data, which differ from the ground state's."}, "notes": ["Spin–orbit coupling is left out, which can move the gradients at and beside Ir. In our tests it moved some heavy elements' by next to nothing, and Bi's in Bi₂Se₃ by over half.", "The remaining notes are on the crystal's structure and ground state.", "r²SCAN+rVV10 puts Cu's and Ag's filled d levels too high, so such a compound's gap is typically 1 to 2 eV too narrow, and can close.", "With spin–orbit coupling a gap in r²SCAN+rVV10 is usually too narrow, so it needn't be nearer the real one than the gap without."], "structure": {"cell": {"a": 7.544, "c": 17.014}, "sites": [["K", "6c", 0, 0, 0.2466], ["Ag", "3a", 0, 0, 0], ["Ir", "3b", 0, 0, 0.5], ["Br", "18f", 0.0286, 0.4411, 0.2502]], "relaxed_in": "r²SCAN+rVV10", "starting_structure": "a calculated one from the Alexandria database"}, "values": {"sites": {"Ir": {"isomer_shift_mm_per_s": -2.08, "quadrupole_splitting_mm_per_s": -0.34, "Vzz_1e21_V_per_m2": -2.19, "asymmetry": 0, "Vzz_axis": "along c"}}}, "ground_state": {"method": "r²SCAN+rVV10", "program": "dft", "energy_above_hull_meV_per_atom": 29, "magnetic_order": "none"}, "notes_on_the_results": {"notes": ["The parameters are for atoms at rest. Velocities are for the γ ray of 73 keV. The splitting has the sign of eQVzz, for the ground level's tabulated quadrupole moment Q of +751 mb (Stone, IAEA, INDC(NDS)-0833, 2021).", "By Löwdin's projections in the DFT code, Ir's d orbitals hold 7.81 electrons, and dxy + dx²−y² − (dxz + dyz)/2 − dz² is −0.05, with z along the axis of Vzz. These counts move charge from anions to cations, so they compare only between sites with like neighbours, and to about 0.03 electron. A positive imbalance makes Vzz more positive, but uneven p orbitals, which aren't counted, often outweigh it.", "The isomer shift is against Ir metal, from the density at the nucleus by a straight line that is fitted to the measured shifts of 7 sites. So few sites make the known error itself unsure, and five of them are complex ions, which we calculated in salts of our own choice."]}, "run_times": {"this_property": ["r²SCAN+rVV10 single point with electric field gradients (10 atoms, 162 k-points): 30 s on 4 vCPUs (Intel Xeon).", "r²SCAN+rVV10 single point (10 atoms, 162 k-points): 31 s on 4 vCPUs (Intel Xeon).", "Together these used 4.1 vCPU-minutes."]}}